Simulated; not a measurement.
{"formula": "Tl2MgRh3F12", "space_group": "R-3m", "property": "plasma frequency and Fermi velocity", "method": {"name": "r²SCAN", "program": "The DFT code and BoltzTraP2 26.3.1", "known_error": "In our tests on 28 metals, its plasma frequencies missed the measured ones by 13% in the median and were mostly too high, most of all in the magnets Fe and FeSn, at 1.7 and 2.6 times the measured."}, "notes": ["BoltzTraP2 interpolated the bands from 231 irreducible k-points. The sums over the Fermi surface are at 300 K, without spin–orbit coupling. The plasma frequency is Drude's, unscreened. All electrons are taken to have one mean free path λ, which isn't calculated. Correlations that make electrons heavier are left out.", "These are the figures of the magnetic order that is given, and can change much with that order.", "The remaining notes are on the crystal's structure and ground state.", "Without a U, r²SCAN can turn an insulating oxide or halide with moments into a metal.", "r²SCAN can give a metal moments that are too large, or that the real one lacks, and can choose the wrong order."], "caution": "Some of these results are doubtful; see the notes after them.", "values": {"plasma_frequency_eV": 0.74, "rms_fermi_velocity_1e5_m_per_s": 1.08, "resistivity_times_mean_free_path_1e-16_ohm_m2": 115, "lowest_plasma_frequency_eV": 0.04, "highest_plasma_frequency_eV": 0.91, "resistivity_times_mean_free_path_along_best_axis_1e-16_ohm_m2": 76.6, "resistivity_times_mean_free_path_along_worst_axis_1e-16_ohm_m2": null, "spin_polarisation_of_current_percent": 100}, "structure": {"cell": {"a": 7.424, "c": 17.914}, "sites": [["Tl", "6c", 0, 0, 0.3391], ["Mg", "3a", 0, 0, 0], ["Rh", "9d", 0.5, 0, 0.5], ["F", "18h", 0.1286, 0.8714, 0.9406], ["F", "18h", 0.1296, 0.8704, 0.1991]], "relaxed_in": "r²SCAN", "starting_structure": "a calculated one from the Alexandria database"}, "ground_state": {"method": "r²SCAN", "program": "dft", "energy_above_hull_meV_per_atom": 51, "magnetic_order": "ferromagnetic", "kind_of_order_is_decided_in_this_method": false}, "notes_on_the_results": {"notes": ["The plasma frequency is 0.91 eV in the ab plane and 0.04 along c, with a root mean square of 0.74.", "The resistivity times λ is 76.6 × 10⁻¹⁶ Ω m² in the ab plane and 36000 along c, with a harmonic mean of 115. A product of over 999 isn't given as a value, since it is only rough, and the k-mesh's noise can make it far too low.", "The mean plasma frequency is 0.74 eV for the majority spin and 0.00 eV for the minority spin, which add in squares. In these sums the two spins have 0.28 and 0.00 states per eV and atom. With one relaxation time, the current's spin polarisation is 100%, in favour of the majority spin.", "A plasma frequency under 0.2 eV may be mostly the k-mesh's noise.", "The remaining notes are on the crystal's structure and ground state.", "The magnetic order is undecided, since the lowest states are too close to rank with confidence.", "The ground state's Fermi level lies about 0.1 eV above a gap of about 0.9 eV, with 1 electron between them for every 18 atoms."]}, "run_times": {"this_property": ["r²SCAN single point with band energies, 5 runs (18 atoms, 400 k-points, spin-polarised): from 29 s (bands at 44 k-points) to 2.6 min (bands at 231 k-points) on 16 vCPUs (Intel Xeon), summing to 7.2 min.", "BoltzTraP2, band interpolation and Boltzmann transport, 3 runs (18 atoms, 3 bands): from 3 s (44 irreducible k-points) to 3 s (231 irreducible k-points) on 4 vCPUs (AMD EPYC), summing to 9 s.", "Together these used 1.9 vCPU-hours."]}}